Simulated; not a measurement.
{"material": "amorphous SiO₂/largely crystalline HfO₂ with an oxide layer of 50% B and 50% Bi", "family": "dipole layers between amorphous silica and largely crystalline hafnia", "design": {"dopant": "Bi", "codopant": "B", "share": 50}, "added_cations_1e14_per_cm2": {"B": 3.63, "Bi": 3.63}, "method": "Learned potentials made this structure. NEP89 quenched the two films, and PET-MAD relaxed them, and then, with every mass set to 25 u, melted the middle of the stack at 5000 K, held it at 3200 K for 4.5 ps, cooled it to 1400 K in 9 ps and then to 100 K, and relaxed it. r²SCAN at 500 eV (PAW, Γ point, dipole correction) then relaxed it for up to 12 steps, towards 0.12 eV/Å. Atoms tagged 0 stayed where the potentials put them, and those tagged 2 moved as one body. The undoped stacks' and crystalline oxides' values were calculated beforehand in the DFT code, with the same PAW files. A threshold shift is the vacuum step of a blank, which is the same stack with a layer of HfO₂, less this stack's.", "check_against_measurements": "This method missed its check: for six elements, differences between mean shifts were 0.32 V off, where 0.25 was allowed and predicting no change gives 0.44. That supports a large change's direction, and not its size. The other quantities are unchecked. No measured shift was compared for B. No measured shift was compared for Bi.", "limits": "There is no silicon channel, gate metal or fixed charge, and the layer was put at the interface by hand. The potentials have no explicit long-range electrostatics. PET-MAD's energies favour large dipoles more than r²SCAN's do, so it probably exaggerates differences between layers. The slab's free faces can set its gap. The melt's height is fixed by an assumed volume for each oxide, which the added thickness mostly repeats.", "note": "This is one small glass. Its step scatters from glass to glass by 0.6 to 1.2 V, depending on the layer, so only the mean of many is a prediction. A state's shares are as the DFT code divides it among the atoms, and another division would give other shares.", "zero_of_the_shifts": "The blank only adds HfO₂ to HfO₂, which should shift nothing, yet its vacuum step lies 0.26 ± 0.05 V from that of the stack with no layer, for an unknown cause. So the zero of these shifts is unsure by about that much, and those from the blank were mostly more negative than the measured ones.", "threshold_shift_of_all_cells_V": {"mean": -0.601, "standard_error": 0.066, "cells": 128, "mean_from_the_stack_with_no_layer": -0.336}, "r2SCAN": {"vacuum_step_hafnia_less_silica_eV": -1.508, "slab_gap_eV": 3.671, "highest_filled_state_shares": {"Si": 0.0, "O": 0.94, "Hf": 0.06, "Bi": 0.0, "B": 0.0}, "lowest_empty_state_shares": {"Si": 0.02, "O": 0.43, "Hf": 0.03, "Bi": 0.52, "B": 0.01}, "threshold_shift_V": -0.797, "largest_force_left_eV_per_angstrom": 0.104, "dopants": {"B": {"effective_coordination_number": 2.95, "oxygen_bond_angstrom": 1.366, "share_of_its_oxygens_on_Si": 0.67, "share_of_its_oxygens_on_Hf": 0.33}, "Bi": {"effective_coordination_number": 3.46, "oxygen_bond_angstrom": 2.182, "share_of_its_oxygens_on_Si": 0.6, "share_of_its_oxygens_on_Hf": 0.47}}, "Si_O_Si_bridges": 36, "oxygens_on_one_Si": 24, "O_O_bonds": 0}, "structure_from_the_learned_potentials": {"cell_angstrom": [10.5, 10.5, 29.0], "elements": "Si O Si Si Si O O Si O O Si O O O O O Si O Si O O O O Si O Si Si O O O O Si O O O Si Si Si O O O Si Si Si Si O Si O O O O O O Si O O Si O O O O O O O O O Si O O Si O O Hf Hf O O O O Hf O Hf O O O O O O O Hf O O O O Hf Hf O O O Hf Hf O O Hf Hf O O O Hf O O O O O O O Hf Hf O Hf O O O O O O O O Hf O Hf O Hf Hf O O Hf O Hf O Hf O Hf Hf O O Bi O B B O O O Bi O O Bi O O B O O B Bi O", "tags": "00010100000110000111010101100011010000111011011010101100001101001110101121222121112211121121222212212221221122112221221111221112121121122122111111111111111111111111", "positions_angstrom": [[4.517, 4.554, 6.076], [3.075, 4.313, 6.77], [4.161, 9.939, 6.094], [8.704, 6.936, 12.329], [8.043, 7.101, 6.159], [4.382, 0.684, 10.074], [4.951, 3.144, 5.42], [3.866, 0.668, 8.574], [1.1, 3.578, 8.437], [8.564, 9.489, 8.525], [5.426, 1.963, 6.437], [1.88, 4.174, 12.809], [2.041, 1.444, 13.195], [9.339, 2.092, 8.165], [1.422, 2.11, 6.329], [8.844, 5.83, 5.563], [1.598, 0.598, 6.91], [10.268, 7.25, 12.019], [7.907, 9.747, 11.978], [6.71, 4.204, 11.195], [9.036, 8.365, 6.221], [5.547, 6.374, 12.129], [6.899, 2.22, 7.003], [1.949, 5.37, 16.826], [2.257, 0.732, 8.388], [6.495, 5.766, 10.954], [0.694, 7.411, 10.685], [7.51, 6.721, 7.657], [4.508, 1.939, 7.791], [8.569, 0.456, 6.268], [3.338, 7.228, 13.124], [2.951, 8.614, 12.38], [5.689, 4.797, 7.183], [4.811, 2.802, 14.928], [2.621, 10.382, 5.874], [6.006, 6.187, 7.956], [9.541, 4.578, 6.278], [8.461, 1.982, 6.784], [7.903, 6.589, 10.958], [5.745, 6.054, 9.538], [0.191, 0.04, 13.695], [9.264, 9.726, 7.058], [4.83, 6.694, 13.532], [5.131, 0.138, 11.391], [1.624, 3.633, 6.884], [9.094, 9.766, 10.856], [1.204, 2.712, 12.507], [5.227, 0.574, 5.622], [8.588, 5.779, 13.403], [0.638, 4.596, 6.019], [1.22, 5.985, 10.189], [5.017, 7.252, 7.235], [1.946, 8.355, 11.15], [7.131, 7.476, 17.001], [9.304, 4.631, 7.912], [4.519, 5.859, 5.086], [5.155, 7.275, 5.608], [0.322, 10.137, 7.102], [1.44, 9.165, 16.192], [8.084, 8.372, 12.847], [6.736, 7.377, 5.224], [5.498, 4.38, 16.927], [4.384, 8.617, 5.187], [4.37, 9.854, 7.733], [6.561, 9.916, 11.091], [9.608, 3.679, 10.317], [4.616, 4.248, 15.584], [8.979, 3.137, 5.762], [2.212, 9.542, 13.499], [10.008, 3.449, 8.797], [5.313, 2.29, 18.304], [2.488, 5.368, 18.389], [3.659, 2.929, 22.394], [1.672, 6.862, 19.729], [8.902, 1.518, 21.909], [3.661, 1.557, 23.869], [1.912, 4.047, 22.092], [3.819, 0.18, 19.666], [0.16, 2.932, 22.39], [7.095, 2.67, 20.212], [5.593, 1.079, 19.833], [0.099, 8.033, 20.321], [5.408, 1.518, 21.908], [3.657, 6.816, 23.84], [7.666, 6.286, 16.095], [0.499, 4.718, 16.704], [5.781, 7.277, 17.83], [1.914, 9.304, 22.08], [5.497, 6.807, 19.751], [4.755, 5.387, 14.459], [7.16, 4.377, 23.913], [7.455, 5.604, 19.414], [3.656, 4.374, 23.914], [0.163, 8.187, 22.361], [5.408, 5.525, 23.478], [8.908, 4.044, 22.098], [7.116, 7.973, 20.331], [3.666, 9.613, 23.899], [8.912, 0.262, 23.486], [8.936, 6.97, 19.698], [5.408, 4.045, 22.102], [0.162, 4.377, 23.907], [7.162, 8.183, 22.365], [9.229, 1.342, 14.579], [0.159, 6.817, 23.832], [5.405, 6.772, 21.886], [7.44, 1.158, 15.857], [6.821, 3.923, 18.59], [5.417, 9.301, 22.083], [1.912, 6.776, 21.882], [0.48, 0.024, 19.994], [10.238, 2.379, 15.854], [7.157, 1.559, 23.87], [0.164, 9.614, 23.899], [0.162, 1.558, 23.86], [9.292, 0.916, 19.969], [3.664, 8.184, 22.362], [7.157, 6.817, 23.841], [6.094, 1.521, 14.239], [3.674, 7.557, 20.229], [7.74, 2.872, 13.964], [7.287, 0.143, 19.158], [8.904, 6.773, 21.883], [7.166, 9.614, 23.904], [1.968, 2.42, 18.197], [5.0, 4.861, 19.435], [5.592, 7.813, 14.389], [1.911, 5.525, 23.471], [8.505, 3.72, 17.571], [7.157, 2.931, 22.395], [10.407, 2.603, 19.985], [8.051, 10.327, 17.197], [8.909, 5.525, 23.473], [8.38, 8.145, 17.886], [1.988, 6.858, 16.177], [5.415, 0.263, 23.487], [1.916, 1.52, 21.907], [10.4, 3.012, 17.764], [8.912, 9.302, 22.081], [1.915, 0.263, 23.484], [5.438, 10.175, 14.642], [3.744, 3.636, 18.469], [2.116, 1.158, 19.815], [10.475, 5.752, 19.309], [5.378, 1.381, 12.368], [8.771, 4.68, 15.242], [9.331, 9.989, 15.682], [5.894, 8.983, 15.002], [1.52, 0.236, 13.435], [10.139, 2.552, 12.962], [1.917, 8.102, 18.226], [9.422, 1.108, 17.975], [2.534, 4.442, 10.78], [10.314, 8.205, 9.549], [7.95, 0.436, 13.071], [0.093, 8.626, 14.736], [6.776, 8.879, 16.108], [4.245, 9.402, 11.923], [9.309, 9.14, 9.64], [1.521, 2.601, 10.909], [3.081, 4.322, 16.227], [1.823, 8.076, 16.905], [8.184, 2.753, 11.577], [3.524, 2.756, 20.281]]}, "structure_after_r2SCAN": {"cell_angstrom": [10.5, 10.5, 29.0], "elements": "Si O Si Si Si O O Si O O Si O O O O O Si O Si O O O O Si O Si Si O O O O Si O O O Si Si Si O O O Si Si Si Si O Si O O O O O O Si O O Si O O O O O O O O O Si O O Si O O Hf Hf O O O O Hf O Hf O O O O O O O Hf O O O O Hf Hf O O O Hf Hf O O Hf Hf O O O Hf O O O O O O O Hf Hf O Hf O O O O O O O O Hf O Hf O Hf Hf O O Hf O Hf O Hf O Hf Hf O O Bi O B B O O O Bi O O Bi O O B O O B Bi O", "tags": "00010100000110000111010101100011010000111011011010101100001101001110101121222121112211121121222212212221221122112221221111221112121121122122111111111111111111111111", "positions_angstrom": [[4.517, 4.554, 6.076], [3.075, 4.313, 6.77], [4.161, 9.939, 6.094], [8.72, 6.788, 12.356], [8.043, 7.101, 6.159], [4.391, 0.63, 10.057], [4.951, 3.144, 5.42], [3.866, 0.668, 8.574], [1.1, 3.578, 8.437], [8.564, 9.489, 8.525], [5.426, 1.963, 6.437], [1.758, 3.97, 12.817], [1.937, 1.211, 13.073], [9.339, 2.092, 8.165], [1.422, 2.11, 6.329], [8.844, 5.83, 5.563], [1.598, 0.598, 6.91], [10.257, 7.191, 12.001], [7.825, 9.571, 11.983], [6.654, 4.031, 11.096], [9.036, 8.365, 6.221], [5.57, 6.16, 12.187], [6.899, 2.22, 7.003], [1.642, 5.224, 16.764], [2.257, 0.732, 8.388], [6.481, 5.61, 10.951], [0.614, 7.272, 10.612], [7.51, 6.721, 7.657], [4.508, 1.939, 7.791], [8.569, 0.456, 6.268], [3.244, 7.041, 12.892], [2.834, 8.462, 12.228], [5.689, 4.797, 7.183], [4.578, 2.705, 14.852], [2.621, 10.382, 5.874], [6.006, 6.187, 7.956], [9.541, 4.578, 6.278], [8.461, 1.982, 6.784], [7.924, 6.361, 11.013], [5.761, 6.028, 9.545], [0.096, -0.073, 13.839], [9.264, 9.726, 7.058], [4.687, 6.548, 13.478], [5.078, 0.003, 11.366], [1.624, 3.633, 6.884], [9.018, 9.623, 10.869], [1.102, 2.515, 12.449], [5.227, 0.574, 5.622], [8.729, 5.698, 13.504], [0.638, 4.596, 6.019], [1.064, 5.81, 10.157], [5.017, 7.252, 7.235], [1.913, 8.205, 10.938], [6.776, 7.379, 16.99], [9.304, 4.631, 7.912], [4.519, 5.859, 5.086], [5.155, 7.275, 5.608], [0.322, 10.137, 7.102], [1.34, 9.025, 16.127], [8.022, 8.196, 12.846], [6.736, 7.377, 5.224], [5.25, 4.239, 16.874], [4.384, 8.617, 5.187], [4.37, 9.854, 7.733], [6.47, 9.698, 11.104], [9.558, 3.617, 10.318], [4.339, 4.124, 15.556], [8.979, 3.137, 5.762], [1.976, 9.285, 13.343], [10.008, 3.449, 8.797], [4.892, 2.14, 18.292], [2.067, 5.184, 18.36], [3.216, 2.755, 22.384], [1.241, 6.675, 19.706], [8.459, 1.344, 21.899], [3.218, 1.382, 23.858], [1.469, 3.872, 22.082], [3.386, 0.041, 19.653], [-0.283, 2.758, 22.379], [6.674, 2.482, 20.203], [5.18, 0.91, 19.806], [-0.328, 7.833, 20.3], [4.965, 1.344, 21.898], [3.214, 6.642, 23.829], [7.34, 6.233, 16.044], [0.156, 4.653, 16.625], [5.426, 7.132, 17.812], [1.471, 9.129, 22.07], [5.077, 6.654, 19.732], [4.481, 5.295, 14.46], [6.717, 4.203, 23.903], [7.005, 5.433, 19.496], [3.213, 4.2, 23.904], [-0.28, 8.012, 22.35], [4.965, 5.35, 23.468], [8.465, 3.87, 22.087], [6.683, 7.825, 20.315], [3.222, 9.438, 23.888], [8.47, 0.088, 23.476], [8.508, 6.789, 19.69], [4.964, 3.87, 22.092], [-0.281, 4.203, 23.897], [6.719, 8.009, 22.354], [9.072, 1.24, 14.555], [-0.284, 6.642, 23.822], [4.962, 6.597, 21.876], [7.212, 1.056, 15.8], [6.406, 3.778, 18.599], [4.974, 9.127, 22.073], [1.469, 6.602, 21.872], [0.012, -0.118, 19.97], [9.88, 2.355, 15.9], [6.714, 1.384, 23.86], [-0.279, 9.44, 23.888], [-0.281, 1.384, 23.849], [8.839, 0.813, 19.952], [3.221, 8.01, 22.352], [6.714, 6.643, 23.831], [5.909, 1.443, 14.202], [3.236, 7.375, 20.208], [7.59, 2.711, 13.836], [6.894, 0.018, 19.103], [8.461, 6.599, 21.873], [6.723, 9.439, 23.894], [1.536, 2.271, 18.208], [4.569, 4.709, 19.384], [5.348, 7.727, 14.337], [1.468, 5.35, 23.461], [8.137, 3.678, 17.646], [6.714, 2.756, 22.385], [10.012, 2.476, 20.045], [7.762, 10.23, 17.15], [8.466, 5.35, 23.463], [8.016, 8.003, 17.906], [1.798, 6.708, 16.135], [4.972, 0.088, 23.477], [1.472, 1.346, 21.897], [10.025, 2.988, 17.843], [8.469, 9.127, 22.071], [1.472, 0.088, 23.474], [5.208, 10.096, 14.568], [3.316, 3.452, 18.478], [1.666, 0.994, 19.819], [10.037, 5.54, 19.26], [5.353, 1.267, 12.305], [8.448, 4.56, 15.299], [9.132, 9.876, 15.744], [5.623, 8.9, 14.96], [1.387, 0.033, 13.389], [10.036, 2.325, 12.901], [1.48, 7.899, 18.192], [9.032, 1.09, 17.979], [2.425, 4.329, 10.811], [10.207, 8.069, 9.506], [7.857, 0.248, 13.076], [-0.111, 8.495, 14.762], [6.435, 8.799, 16.119], [4.104, 9.338, 11.884], [9.256, 9.049, 9.634], [1.434, 2.467, 10.85], [2.795, 4.168, 16.207], [1.591, 7.913, 16.867], [8.116, 2.563, 11.475], [3.083, 2.601, 20.277]]}, "run_times": ["melt and quench of 2 cells with the learned potential PET-MAD, 64 runs (164 atoms): 2,165 to 8,249 s each on 4 vCPUs (AMD EPYC, Intel Xeon).", "r²SCAN relaxation, 128 runs (164 atoms): 113 to 926 s each on 16 vCPUs (AMD EPYC, Intel Xeon).", "HSE06 single point, 4 runs (164 atoms): 850 to 1,168 s each on 16 vCPUs (Intel Xeon)."]}